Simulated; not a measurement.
{"formula": "VMnPd14", "space_group": "P4/mmm", "property": "Bader charges", "method": {"name": "r²SCAN, with Bader's analysis of the density", "program": "our DFT code", "known_error": "In our tests on over 100 crystals, our DFT code's and VASP's mean charges of an element differed by 0.01 e in the median, and by about 0.3 e at most, in perchlorates, where our DFT code's match a calculation with all the electrons."}, "notes": ["Sites are numbered by element in the order of the structure's list, and are given only where an element's atoms differ by 0.05 e or more.", "A Bader charge is not an oxidation state: in a salt it's usually smaller, and in an alloy it also counts how the atoms share the space.", "Our own script averages the atoms' charges, and gives any maximum of the density on a bond between two like atoms of a non-metal or metalloid to those atoms.", "Electrons between the atoms, as in an electride, count as an atom's unless the density has a maximum there.", "The remaining notes are on the crystal's structure and ground state.", "r²SCAN can give a metal moments that are too large, or that the real one lacks, and can choose the wrong order."], "structure": {"cell": {"a": 5.505, "c": 7.81}, "sites": [["V", "1a", 0, 0, 0], ["Mn", "1c", 0.5, 0.5, 0], ["Pd", "1b", 0, 0, 0.5], ["Pd", "1d", 0.5, 0.5, 0.5], ["Pd", "2e", 0, 0.5, 0.5], ["Pd", "2f", 0, 0.5, 0], ["Pd", "8r", 0.248, 0.248, 0.2432]], "relaxed_in": "r²SCAN", "starting_structure": "a calculated one from the Alexandria database"}, "values": {"mean_charges_e": {"V": 1.31, "Mn": 0.98, "Pd": -0.16}, "charges_of_unlike_sites_e": {"Pd1": -0.02, "Pd2": -0.05, "Pd3": -0.04, "Pd4": -0.3, "Pd5": -0.19}, "mean_basin_volumes_Å3": {"V": 9.9, "Mn": 10.5, "Pd": 15.4}}, "ground_state": {"method": "r²SCAN", "program": "our DFT code", "energy_above_hull_meV_per_atom": 12, "magnetic_order": "ferrimagnetic"}, "run_times": {"this_property": ["Our DFT code, r²SCAN single point with Bader charges (16 atoms, 864 k-points, spin-polarised): 2.9 min on 16 vCPUs (Intel Xeon)."]}}